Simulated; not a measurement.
{"formula": "Na3NiGa2O6", "space_group": "C2/m", "property": "Bader charges", "method": {"name": "r²SCAN+U (U = 2.4 eV on Ni), with Bader's analysis of the density", "program": "our DFT code", "known_error": "In our tests on over 100 crystals, our DFT code's and VASP's mean charges of an element differed by 0.01 e in the median, and by about 0.3 e at most, in perchlorates, where our DFT code's match a calculation with all the electrons."}, "notes": ["Sites are numbered by element in the order of the structure's list, and are given only where an element's atoms differ by 0.05 e or more.", "A Bader charge is not an oxidation state: in a salt it's usually smaller, and in an alloy it also counts how the atoms share the space.", "Our own script averages the atoms' charges, and gives any maximum of the density on a bond between two like atoms of a non-metal or metalloid to those atoms.", "The remaining notes are on the crystal's structure and ground state.", "In our tests on oxides, the gap in r²SCAN with a U missed measured ones by 0.5 eV on average, and was about as often too wide as too narrow.", "r²SCAN+U can choose the wrong magnetic order, or give one to a crystal that really has none."], "structure": {"cell": {"a": 5.071, "b": 9.015, "c": 5.528, "beta": 107}, "sites": [["Na", "2a", 0, 0, 0], ["Na", "4g", 0, 0.3353, 0], ["Ni", "2d", 0, 0.5, 0.5], ["Ga", "4h", 0, 0.1699, 0.5], ["O", "4i", 0.2427, 0, 0.6899], ["O", "8j", 0.238, 0.3321, 0.7017]], "relaxed_in": "r²SCAN+U (U = 2.4 eV on Ni)", "starting_structure": "a calculated one from the Alexandria database"}, "values": {"mean_charges_e": {"Na": 0.86, "Ni": 1.42, "Ga": 1.95, "O": -1.31}, "charges_of_unlike_sites_e": {"O1": -1.27, "O2": -1.34}, "mean_basin_volumes_Å3": {"Na": 7.5, "Ni": 7.8, "Ga": 7.2, "O": 12.7}}, "ground_state": {"method": "r²SCAN+U", "program": "our DFT code", "energy_above_hull_meV_per_atom": 18, "magnetic_order": "antiferromagnetic"}, "run_times": {"this_property": ["Our DFT code, r²SCAN+U single point with Bader charges (24 atoms, 160 k-points, spin-polarised): 80 s on 16 vCPUs (Intel Xeon)."]}}